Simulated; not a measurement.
{"formula": "BaRu3O9", "space_group": "P2_1/m", "property": "relaxed structure and formation energy", "method": {"name": "r²SCAN", "program": "dft", "known_error": "On oxides and halides in our tests, it missed measured formation enthalpies by 0.07 eV per atom and volumes by 1% on average. Its competing phases and elements may have used any of our builds. Put on one zero, their energies agreed within 0.13 meV per atom in nine of ten, but about one magnetic run in fifty ended in another state."}, "notes": ["The hull is built from a list of measured and predicted phases of these elements, in the same method. Most of those were relaxed by a learned potential and then loosely by DFT, which in a few left the potential's cell as it was.", "In our tests the cohesive energies of 22 transition metals missed by 0.4 eV per atom on average, and a compound carries its elements' errors in proportion.", "The states at the Fermi level are averaged over about 0.1 eV.", "A label such as Ru1 counts that element's sites, in the structure's order.", "The formation energy is relative to bcc Ba, hcp Ru and O₂ molecules.", "Our list of phases has no other structure of this formula, so none was compared.", "Without a U, r²SCAN can turn an insulating oxide or halide with moments into a metal.", "The calculation leaves out spin–orbit coupling, which is strong on Ru, and can change or remove the moments, and with them the order and any gap.", "r²SCAN can give a metal moments that are too large, or that the real one lacks, and can choose the wrong order."], "caution": "Some of these results are doubtful; see the notes after them.", "values": {"formation_energy_eV_per_atom": -1.344, "energy_above_hull_meV_per_atom": 89, "cohesive_energy_eV_per_atom": 4.92, "band_gap_eV": 0.0, "states_at_fermi_level_per_eV_per_atom": 0.36, "unenhanced_sommerfeld_coefficient_mJ_per_K2_per_mol_of_atoms": 0.84, "density_g_per_cm3": 5.82, "volume_Å3_per_atom": 12.83, "magnetic_order": "antiferromagnetic", "kind_of_order_is_decided_in_this_method": true, "net_moment_μB_per_formula_unit": 0.0, "dimensions_of_bonding": 3, "is_polar": false, "nearest_neighbours_Å": {"Ru–O": 1.86, "Ba–O": 2.58}, "neighbours": {"Ba": "8 O at 2.58 to 2.87 Å [1 more O at 3.21 Å]", "Ru1 and Ru2": "6 O at 1.86 to 1.97 Å [RuO₆ octahedron, angles 75 to 110°]", "O1 and O5": "2 Ru at 1.86 to 1.90 Å (161 to 166° apart)", "O2, O3 and O4": "2 Ru at 1.88 to 1.96 Å (146 to 164° apart) and 1 Ba at 2.67 to 2.87 Å", "O6": "2 Ru at 1.96 and 1.97 Å (105° apart) and 2 Ba at 2.58 and 2.63 Å"}, "shortest_distances_of_other_pairs_Å": {"Ru–Ru": 3.12, "Ba–Ru": 3.52, "Ba–Ba": 3.95}, "lowest_mixture_of_other_formulas": [{"formula": "Ba2Ru7O18", "space_group": "P-1", "share_of_atoms": 0.692, "formation_energy_eV_per_atom": -1.512, "structure_is_from": "the Materials Project"}, {"formula": "BaRu2O6", "space_group": "P-31m", "share_of_atoms": 0.231, "formation_energy_eV_per_atom": -1.666, "structure_is_by_analogy": true}, {"formula": "O2", "space_group": "C2/m", "share_of_atoms": 0.077, "formation_energy_eV_per_atom": -0.028, "structure_is_from": "the Materials Project"}], "energy_above_that_mixture_meV_per_atom": 89}, "structure": {"cell": {"a": 5.674, "b": 7.535, "c": 7.824, "beta": 94.09}, "sites": [["Ba", "2e", 0.0312, 0.25, 0.4297], ["Ru", "2a", 0, 0, 0], ["Ru", "4f", 0.4718, 0.0033, 0.6971], ["O", "2e", 0.0393, 0.25, 1.0057], ["O", "2e", 0.4192, 0.25, 0.687], ["O", "2e", 0.4824, 0.25, 0.2967], ["O", "4f", 0.1736, 0.5195, 0.7931], ["O", "4f", 0.2901, 0.526, 0.1276], ["O", "4f", 0.2928, 0.5282, 0.4752]], "relaxed_in": "r²SCAN", "before_relaxation": {"source": "a calculated one from the Alexandria database", "space_group": "P2_1/m", "cell": {"a": 5.748, "b": 7.598, "c": 7.987, "beta": 93.97}, "sites": [["Ba", "2e", 0.0274, 0.25, 0.4312], ["Ru", "2a", 0, 0, 0], ["Ru", "4f", 0.4737, 0.0033, 0.6973], ["O", "2e", 0.0312, 0.25, 0.9993], ["O", "2e", 0.434, 0.25, 0.6927], ["O", "2e", 0.4854, 0.25, 0.2996], ["O", "4f", 0.1731, 0.5222, 0.7906], ["O", "4f", 0.289, 0.5185, 0.126], ["O", "4f", 0.2926, 0.5256, 0.4766]]}}, "notes_on_the_results": {"notes": ["DFT reaches this structure both by itself and after a learned potential has taken the relaxation's first steps. Its relaxation looked for no distortion of lower symmetry, except any that an order of spins or orbitals brings. A separate calculation of its harmonic phonons, in the same method, gave an imaginary mode. That may mean that the crystal would distort at 0 K, but in a metal or a magnet it can also be only an error of that calculation. These values are for the structure as given.", "Through its 8 O, Ba shares edges with 2 Ba and 6 Ru, and corners with 4 Ru. Through its 6 O, Ru1 shares corners with 2 Ba and 6 Ru (Ru–O–Ru 146 to 166°). Through its 6 O, Ru2 shares edges with 3 Ba and 1 Ru, and corners with 1 Ba and 4 Ru (Ru–O–Ru 146 to 164°)."]}, "run_times": {"relaxation_and_ground_state": ["The learned potential PET-MAD, first guess at the structure, which DFT may not use (26 atoms): 12 s on 4 vCPUs (Intel Xeon).", "r²SCAN single point, 19 runs: from 9 s (26 atoms, 90 k-points, light settings) to 78 s (52 atoms, 140 k-points, spin-polarised) on 16 vCPUs (AMD EPYC), summing to 8.9 min.", "r²SCAN relaxation, 6 runs (spin-polarised): from 27 s (26 atoms, 48 k-points, 6 steps) to 3.0 min (26 atoms, 120 k-points, 11 steps) on 16 vCPUs (AMD EPYC), summing to 9.8 min.", "r²SCAN single point (26 atoms, 24 k-points, spin-polarised): 86 s on 4 vCPUs (AMD EPYC).", "r²SCAN single point, 12 runs (spin-polarised, light settings): from 25 s (26 atoms, 90 k-points) to 4.8 min (52 atoms, 48 k-points) on 16 vCPUs (AMD EPYC), summing to 24 min.", "r²SCAN single point with band energies (52 atoms, 140 k-points, bands at 134 k-points, spin-polarised): 3.2 min on 16 vCPUs (AMD EPYC).", "Together these used 12 vCPU-hours."]}}